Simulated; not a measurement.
{"material": "amorphous Ca₀.₆Si₀.₄O₁.₂N₀.₁₃ on 4H-SiC", "family": "amorphous insulators on GaN and silicon carbide", "design": {"channel": "4H-SiC", "host": "Ca", "guest": "Si", "share": 0.4, "nitrogen": 0.1}, "what": "one periodic stack of amorphous Ca₀.₆Si₀.₄O₁.₂N₀.₁₃ and 4H-SiC(0001), with two interfaces", "formula": "Ca28C120H24N8O66Si139", "method": "Quenched from the melt with the learned potential PET-MAD, and partly relaxed in r²SCAN with the channel's inner planes held. The barriers use this stack's line-up, HSE06 edges for the channel, and dielectric-dependent PBE0 edges for the vibrating glass. The channel is two mirrored halves, whose backs are capped with hydrogen and face each other across a gap.", "check_against_measurements": {"summary": "Barriers for holes were compared with 18 photoemission values from three groups, mostly of simple oxides on GaN. A change of insulator within one group's values was 0.63 eV off, against 1.03 eV for predicting no change, but among the metal oxides alone it was hardly better than predicting no change. Barriers for electrons failed the same check (1.6 eV off, no better than no change), and oxynitrides, the interface's own dipole and the other properties are unchecked.", "properties": {"barrier for holes": {"bar": "missed, with an error in a change of 0.63 eV, where 0.5 was allowed and predicting no change gives 1.03", "least_change_taken_as_resolved": "0.65 eV"}}, "failed": {"barrier for electrons": "an error in a change of 1.63 eV, against a bar of 0.50 and 1.60 for predicting no change"}}, "known_limit": "Against 12 measured cases on GaN and SiC, ten of this method's conduction edges were within about 0.8 eV, as often high as low. MgO's was about 3 eV too low, and that of an oxide of Al and Ti 1.5 eV too high. So a change in the barrier for electrons between insulators was no better than predicting none.", "caveats": ["By our own rule, a cell is partly crystallised if its cations' strongest Bragg peak is over half a perfect crystal's. Glassy ones have 0.15 to 0.4 of it, and some lie between.", "The hybrid's gaps of these glasses can miss those of real films by about 2 eV either way. Silica's is 9.9 eV against a measured 8.9 (Afanas'ev and Stesmans, 2000), and MgO's barriers on GaN are 2.3 eV for holes and 0.1 for electrons, against a measured 1.2 and 2.8 (Supardan and colleagues, 2019)."], "quench_ps": 13.8, "partly_crystallised": false, "strongest_bragg_peak_of_the_cations": 0.209, "barriers_ev": {"electrons": -0.77, "holes": 3.634}, "r2scan_gap_at_one_k_point_ev": 0.012, "largest_force_left_ev_angstrom": 0.097, "structure_from_learned_potential": {"lattice_angstrom": [[9.228, 5.328, 0.0], [-9.228, 5.328, 0.0], [0.0, 0.0, 47.334]], "sites_fractional": [["Si", 0.0029, 0.5017, 0.5812], ["Si", 0.1691, 0.8351, 0.5766], ["Si", 0.0016, 0.0027, 0.5753], ["Si", 0.1671, 0.3327, 0.5821], ["Si", 0.3353, 0.6675, 0.5801], ["Si", 0.3338, 0.1678, 0.5786], ["Si", 0.5041, 0.5026, 0.5785], ["Si", 0.667, 0.8382, 0.5793], ["Si", 0.4995, 0.0005, 0.5805], ["Si", 0.6674, 0.3363, 0.5807], ["Si", 0.8396, 0.6731, 0.5779], ["Si", 0.834, 0.1697, 0.5813], ["C", 0.1678, 0.6669, 0.5657], ["C", 0.3356, 0.0011, 0.565], ["C", 0.1683, 0.1687, 0.5647], ["C", 0.3351, 0.5011, 0.566], ["C", 0.5002, 0.8355, 0.5657], ["C", 0.5023, 0.3347, 0.5652], ["C", 0.672, 0.6722, 0.5656], ["C", 0.8336, 0.0037, 0.5653], ["C", 0.6666, 0.1684, 0.5668], ["C", 0.8357, 0.5034, 0.5666], ["C", 0.0023, 0.8348, 0.5634], ["C", 0.0001, 0.3351, 0.5667], ["Si", 0.1668, 0.6659, 0.5261], ["Si", 0.3343, 0.0003, 0.5258], ["Si", 0.1674, 0.1681, 0.5257], ["Si", 0.333, 0.4998, 0.5266], ["Si", 0.4998, 0.8337, 0.5263], ["Si", 0.5004, 0.3334, 0.5261], ["Si", 0.6675, 0.6677, 0.5259], ["Si", 0.8328, 0.0012, 0.5259], ["Si", 0.6666, 0.167, 0.5268], ["Si", 0.8336, 0.5001, 0.5265], ["Si", 0.0001, 0.833, 0.5247], ["Si", 0.0, 0.3336, 0.527], ["C", 0.1667, 0.5, 0.5126], ["C", 0.3333, 0.8333, 0.5126], ["C", 0.1667, 1.0, 0.5126], ["C", 0.3333, 0.3333, 0.5126], ["C", 0.5, 0.6667, 0.5126], ["C", 0.5, 0.1667, 0.5126], ["C", 0.6667, 0.5, 0.5126], ["C", 0.8333, 0.8333, 0.5126], ["C", 0.6667, 1.0, 0.5126], ["C", 0.8333, 0.3333, 0.5126], ["C", 0.0, 0.6667, 0.5126], ["C", 0.0, 0.1667, 0.5126], ["Si", 0.1667, 0.5, 0.4726], ["Si", 0.3333, 0.8333, 0.4726], ["Si", 0.1667, 1.0, 0.4726], ["Si", 0.3333, 0.3333, 0.4726], ["Si", 0.5, 0.6667, 0.4726], ["Si", 0.5, 0.1667, 0.4726], ["Si", 0.6667, 0.5, 0.4726], ["Si", 0.8333, 0.8333, 0.4726], ["Si", 0.6667, 1.0, 0.4726], ["Si", 0.8333, 0.3333, 0.4726], ["Si", 0.0, 0.6667, 0.4726], ["Si", 0.0, 0.1667, 0.4726], ["C", 0.1667, 0.6667, 0.4592], ["C", 0.3333, 0.0, 0.4592], ["C", 0.1667, 0.1667, 0.4592], ["C", 0.3333, 0.5, 0.4592], ["C", 0.5, 0.8333, 0.4592], ["C", 0.5, 0.3333, 0.4592], ["C", 0.6667, 0.6667, 0.4592], ["C", 0.8333, 0.0, 0.4592], ["C", 0.6667, 0.1667, 0.4592], ["C", 0.8333, 0.5, 0.4592], ["C", 0.0, 0.8333, 0.4592], ["C", 0.0, 0.3333, 0.4592], ["Si", 0.1667, 0.6667, 0.4194], ["Si", 0.3333, 0.0, 0.4194], ["Si", 0.1667, 0.1667, 0.4194], ["Si", 0.3333, 0.5, 0.4194], ["Si", 0.5, 0.8333, 0.4194], ["Si", 0.5, 0.3333, 0.4194], ["Si", 0.6667, 0.6667, 0.4194], ["Si", 0.8333, 0.0, 0.4194], ["Si", 0.6667, 0.1667, 0.4194], ["Si", 0.8333, 0.5, 0.4194], ["Si", 0.0, 0.8333, 0.4194], ["Si", 0.0, 0.3333, 0.4194], ["C", 1.0, 0.5, 0.4062], ["C", 0.1667, 0.8333, 0.4062], ["C", 0.0, 0.0, 0.4062], ["C", 0.1667, 0.3333, 0.4062], ["C", 0.3333, 0.6667, 0.4062], ["C", 0.3333, 0.1667, 0.4062], ["C", 0.5, 0.5, 0.4062], ["C", 0.6667, 0.8333, 0.4062], ["C", 0.5, 1.0, 0.4062], ["C", 0.6667, 0.3333, 0.4062], ["C", 0.8333, 0.6667, 0.4062], ["C", 0.8333, 0.1667, 0.4062], ["Si", 1.0, 0.5, 0.3662], ["Si", 0.1667, 0.8333, 0.3662], ["Si", 0.0, 0.0, 0.3662], ["Si", 0.1667, 0.3333, 0.3662], ["Si", 0.3333, 0.6667, 0.3662], ["Si", 0.3333, 0.1667, 0.3662], ["Si", 0.5, 0.5, 0.3662], ["Si", 0.6667, 0.8333, 0.3662], ["Si", 0.5, 1.0, 0.3662], ["Si", 0.6667, 0.3333, 0.3662], ["Si", 0.8333, 0.6667, 0.3662], ["Si", 0.8333, 0.1667, 0.3662], ["C", 0.1667, 0.6667, 0.3529], ["C", 0.3333, 0.0, 0.3529], ["C", 0.1667, 0.1667, 0.3529], ["C", 0.3333, 0.5, 0.3529], ["C", 0.5, 0.8333, 0.3529], ["C", 0.5, 0.3333, 0.3529], ["C", 0.6667, 0.6667, 0.3529], ["C", 0.8333, 0.0, 0.3529], ["C", 0.6667, 0.1667, 0.3529], ["C", 0.8333, 0.5, 0.3529], ["C", 0.0, 0.8333, 0.3529], ["C", 0.0, 0.3333, 0.3529], ["H", 0.1667, 0.6667, 0.3303], ["H", 0.3333, 0.0, 0.3303], ["H", 0.1667, 0.1667, 0.3303], ["H", 0.3333, 0.5, 0.3303], ["H", 0.5, 0.8333, 0.3303], ["H", 0.5, 0.3333, 0.3303], ["H", 0.6667, 0.6667, 0.3303], ["H", 0.8333, 0.0, 0.3303], ["H", 0.6667, 0.1667, 0.3303], ["H", 0.8333, 0.5, 0.3303], ["H", 0.0, 0.8333, 0.3303], ["H", 0.0, 0.3333, 0.3303], ["Si", 0.0021, 0.501, 0.9997], ["Si", 0.1715, 0.8296, 0.9997], ["Si", 0.9997, 0.0078, 0.0005], ["Si", 0.17, 0.3326, 0.9997], ["Si", 0.3366, 0.6661, 0.9995], ["Si", 0.3274, 0.1555, 0.9988], ["Si", 0.5011, 0.4987, 0.999], ["Si", 0.6694, 0.8387, 0.9997], ["Si", 0.5025, 0.0023, 0.9999], ["Si", 0.6668, 0.3377, 0.9984], ["Si", 0.8391, 0.6761, 0.9979], ["Si", 0.8339, 0.1719, 0.9982], ["C", 0.1693, 0.6647, 0.0136], ["C", 0.3344, 0.9968, 0.0137], ["C", 0.1688, 0.1675, 0.0139], ["C", 0.3362, 0.5005, 0.0132], ["C", 0.5012, 0.8345, 0.0132], ["C", 0.4969, 0.3296, 0.0121], ["C", 0.6686, 0.6687, 0.0122], ["C", 0.8326, 0.0046, 0.0136], ["C", 0.6683, 0.1713, 0.0127], ["C", 0.8345, 0.5046, 0.0122], ["C", 0.0052, 0.8387, 0.0125], ["C", 0.0018, 0.3336, 0.0128], ["Si", 0.1673, 0.6663, 0.053], ["Si", 0.3334, 0.9996, 0.0531], ["Si", 0.1674, 0.1669, 0.0531], ["Si", 0.3338, 0.5001, 0.0528], ["Si", 0.5, 0.8334, 0.0529], ["Si", 0.4992, 0.3323, 0.0523], ["Si", 0.6671, 0.6669, 0.0524], ["Si", 0.833, 0.0012, 0.053], ["Si", 0.6672, 0.1678, 0.0526], ["Si", 0.8333, 0.5009, 0.0524], ["Si", 0.0009, 0.8341, 0.0525], ["Si", 0.0001, 0.333, 0.0526], ["C", 0.1667, 0.5, 0.0664], ["C", 0.3333, 0.8333, 0.0664], ["C", 0.1667, 1.0, 0.0664], ["C", 0.3333, 0.3333, 0.0664], ["C", 0.5, 0.6667, 0.0664], ["C", 0.5, 0.1667, 0.0664], ["C", 0.6667, 0.5, 0.0664], ["C", 0.8333, 0.8333, 0.0664], ["C", 0.6667, 1.0, 0.0664], ["C", 0.8333, 0.3333, 0.0664], ["C", 0.0, 0.6667, 0.0664], ["C", 0.0, 0.1667, 0.0664], ["Si", 0.1667, 0.5, 0.1064], ["Si", 0.3333, 0.8333, 0.1064], ["Si", 0.1667, 1.0, 0.1064], ["Si", 0.3333, 0.3333, 0.1064], ["Si", 0.5, 0.6667, 0.1064], ["Si", 0.5, 0.1667, 0.1064], ["Si", 0.6667, 0.5, 0.1064], ["Si", 0.8333, 0.8333, 0.1064], ["Si", 0.6667, 1.0, 0.1064], ["Si", 0.8333, 0.3333, 0.1064], ["Si", 0.0, 0.6667, 0.1064], ["Si", 0.0, 0.1667, 0.1064], ["C", 0.1667, 0.6667, 0.1197], ["C", 0.3333, 0.0, 0.1197], ["C", 0.1667, 0.1667, 0.1197], ["C", 0.3333, 0.5, 0.1197], ["C", 0.5, 0.8333, 0.1197], ["C", 0.5, 0.3333, 0.1197], ["C", 0.6667, 0.6667, 0.1197], ["C", 0.8333, 0.0, 0.1197], ["C", 0.6667, 0.1667, 0.1197], ["C", 0.8333, 0.5, 0.1197], ["C", 0.0, 0.8333, 0.1197], ["C", 0.0, 0.3333, 0.1197], ["Si", 0.1667, 0.6667, 0.1596], ["Si", 0.3333, 0.0, 0.1596], ["Si", 0.1667, 0.1667, 0.1596], ["Si", 0.3333, 0.5, 0.1596], ["Si", 0.5, 0.8333, 0.1596], ["Si", 0.5, 0.3333, 0.1596], ["Si", 0.6667, 0.6667, 0.1596], ["Si", 0.8333, 0.0, 0.1596], ["Si", 0.6667, 0.1667, 0.1596], ["Si", 0.8333, 0.5, 0.1596], ["Si", 0.0, 0.8333, 0.1596], ["Si", 0.0, 0.3333, 0.1596], ["C", 1.0, 0.5, 0.1728], ["C", 0.1667, 0.8333, 0.1728], ["C", 0.0, 0.0, 0.1728], ["C", 0.1667, 0.3333, 0.1728], ["C", 0.3333, 0.6667, 0.1728], ["C", 0.3333, 0.1667, 0.1728], ["C", 0.5, 0.5, 0.1728], ["C", 0.6667, 0.8333, 0.1728], ["C", 0.5, 1.0, 0.1728], ["C", 0.6667, 0.3333, 0.1728], ["C", 0.8333, 0.6667, 0.1728], ["C", 0.8333, 0.1667, 0.1728], ["Si", 1.0, 0.5, 0.2128], ["Si", 0.1667, 0.8333, 0.2128], ["Si", 0.0, 0.0, 0.2128], ["Si", 0.1667, 0.3333, 0.2128], ["Si", 0.3333, 0.6667, 0.2128], ["Si", 0.3333, 0.1667, 0.2128], ["Si", 0.5, 0.5, 0.2128], ["Si", 0.6667, 0.8333, 0.2128], ["Si", 0.5, 1.0, 0.2128], ["Si", 0.6667, 0.3333, 0.2128], ["Si", 0.8333, 0.6667, 0.2128], ["Si", 0.8333, 0.1667, 0.2128], ["C", 0.1667, 0.6667, 0.2261], ["C", 0.3333, 0.0, 0.2261], ["C", 0.1667, 0.1667, 0.2261], ["C", 0.3333, 0.5, 0.2261], ["C", 0.5, 0.8333, 0.2261], ["C", 0.5, 0.3333, 0.2261], ["C", 0.6667, 0.6667, 0.2261], ["C", 0.8333, 0.0, 0.2261], ["C", 0.6667, 0.1667, 0.2261], ["C", 0.8333, 0.5, 0.2261], ["C", 0.0, 0.8333, 0.2261], ["C", 0.0, 0.3333, 0.2261], ["H", 0.1667, 0.6667, 0.2487], ["H", 0.3333, 0.0, 0.2487], ["H", 0.1667, 0.1667, 0.2487], ["H", 0.3333, 0.5, 0.2487], ["H", 0.5, 0.8333, 0.2487], ["H", 0.5, 0.3333, 0.2487], ["H", 0.6667, 0.6667, 0.2487], ["H", 0.8333, 0.0, 0.2487], ["H", 0.6667, 0.1667, 0.2487], ["H", 0.8333, 0.5, 0.2487], ["H", 0.0, 0.8333, 0.2487], ["H", 0.0, 0.3333, 0.2487], ["O", 0.9948, 0.4818, 0.9055], ["O", 0.0062, 0.511, 0.6154], ["Ca", 0.0389, 0.7708, 0.6962], ["O", 0.7022, 0.866, 0.7642], ["N", 0.0657, 0.9129, 0.6591], ["Si", 0.4435, 0.5699, 0.7001], ["Ca", 0.1845, 0.149, 0.8044], ["O", 0.1216, 0.9216, 0.7836], ["O", 0.8989, 0.8575, 0.7174], ["O", 0.8609, 0.1645, 0.7435], ["Ca", 0.8314, 0.0127, 0.9368], ["N", 0.2371, 0.7162, 0.6859], ["O", 0.6107, 0.9836, 0.9064], ["O", 0.6274, 0.3302, 0.8831], ["Ca", 0.6618, 0.1722, 0.6443], ["Si", 0.0841, 0.7786, 0.8023], ["Ca", 0.6701, 0.6809, 0.6399], ["Ca", 0.9818, 0.1254, 0.6433], ["O", 0.8268, 0.1781, 0.9636], ["O", 0.3354, 0.1648, 0.6121], ["N", 0.1632, 0.3225, 0.6168], ["O", 0.6726, 0.8486, 0.9653], ["N", 0.0599, 0.3485, 0.859], ["O", 0.5008, 0.215, 0.7491], ["O", 0.6077, 0.6907, 0.713], ["O", 0.9335, 0.122, 0.7982], ["Ca", 0.9367, 0.9428, 0.7599], ["O", 0.8874, 0.8116, 0.8525], ["Si", 0.794, 0.5484, 0.7782], ["O", 0.7895, 0.3393, 0.6795], ["Si", 0.2919, 0.6575, 0.7162], ["O", 0.9065, 0.5395, 0.7561], ["Si", 0.0216, 0.8593, 0.6266], ["O", 0.6783, 0.3885, 0.7903], ["Ca", 0.8431, 0.5055, 0.6447], ["O", 0.9962, 0.98, 0.6095], ["Si", 0.7653, 0.7709, 0.6956], ["O", 0.6677, 0.3473, 0.9637], ["O", 0.7822, 0.6436, 0.6792], ["Si", 0.3529, 0.8902, 0.7001], ["O", 0.3516, 0.6557, 0.9092], ["Ca", 0.2199, 0.1656, 0.6984], ["O", 0.4962, 0.7967, 0.8622], ["Si", 0.2121, 0.3426, 0.8685], ["Ca", 0.5347, 0.6742, 0.9395], ["Ca", 0.3386, 0.3037, 0.9404], ["O", 0.084, 0.8139, 0.8866], ["Si", 0.2097, 0.8237, 0.8655], ["O", 0.0049, 0.3834, 0.782], ["O", 0.8698, 0.7025, 0.6142], ["Si", 0.9728, 0.221, 0.7698], ["O", 0.9025, 0.8878, 0.9076], ["O", 0.4113, 0.4129, 0.7124], ["Si", 0.5407, 0.9617, 0.8752], ["Si", 0.9187, 0.7887, 0.8855], ["O", 0.8146, 0.6136, 0.8924], ["O", 0.1644, 0.8351, 0.8328], ["O", 0.3434, 0.6646, 0.9646], ["Ca", 0.4896, 0.8187, 0.6451], ["O", 0.6615, 0.84, 0.6132], ["O", 0.8887, 0.4683, 0.855], ["O", 0.4905, 0.9961, 0.6151], ["O", 0.1164, 0.2118, 0.7591], ["Ca", 0.5826, 0.3273, 0.7034], ["Si", 0.0596, 0.5382, 0.7645], ["Ca", 0.3653, 0.3465, 0.6404], ["Ca", 0.6489, 0.1725, 0.9377], ["O", 0.8252, 0.1603, 0.6154], ["O", 0.4999, 0.4945, 0.9644], ["N", 0.4079, 0.8343, 0.7296], ["O", 0.5258, 0.5093, 0.6119], ["O", 0.458, 0.6174, 0.7818], ["O", 0.6853, 0.5342, 0.8443], ["Si", 0.5073, 0.2666, 0.7813], ["Ca", 0.4558, 0.5, 0.8229], ["O", 0.8551, 0.6977, 0.9635], ["O", 0.1797, 0.8175, 0.9653], ["O", 0.1923, 0.6521, 0.8658], ["O", 0.346, 0.5197, 0.8612], ["O", 0.9925, 0.0236, 0.9666], ["Si", 0.3554, 0.6606, 0.8759], ["Ca", 0.656, 0.943, 0.7235], ["O", 0.7051, 0.6205, 0.7644], ["O", 0.1797, 0.3309, 0.9655], ["O", 0.4052, 0.3385, 0.7874], ["N", 0.899, 0.6691, 0.8048], ["Ca", 0.8525, 0.2215, 0.831], ["O", 0.7382, 0.8781, 0.675], ["Ca", 0.3454, 0.9687, 0.7597], ["O", 0.5035, 0.0054, 0.9656], ["Ca", 0.4667, 0.1663, 0.851], ["O", 0.4131, 0.2189, 0.672], ["O", 0.1436, 0.6838, 0.7853], ["O", 0.3319, 0.6714, 0.614], ["Ca", 0.3201, 0.0162, 0.6452], ["O", 0.2274, 0.3164, 0.901], ["Ca", 0.0684, 0.9083, 0.9441], ["Si", 0.6282, 0.712, 0.7784], ["Si", 0.794, 0.6923, 0.829], ["O", 0.0997, 0.2768, 0.6797], ["O", 0.2705, 0.2662, 0.8454], ["Ca", 0.152, 0.4745, 0.9379], ["O", 0.2601, 0.9657, 0.7122], ["O", 0.4858, 0.9867, 0.6781], ["O", 0.6781, 0.3453, 0.6149], ["O", 0.1526, 0.8432, 0.6111], ["Ca", 0.3551, 0.844, 0.9374], ["Ca", 0.1778, 0.5041, 0.6444], ["Ca", 0.9648, 0.3299, 0.7059], ["O", 0.3048, 0.1241, 0.9647], ["Ca", 0.8509, 0.5234, 0.9398], ["O", 0.0055, 0.5028, 0.9656], ["Ca", 0.3161, 0.4325, 0.7538], ["Si", 0.7505, 0.4756, 0.8704], ["N", 0.3705, 0.9482, 0.8768], ["Si", 0.0258, 0.4713, 0.8732], ["O", 0.6366, 0.0851, 0.8522], ["O", 0.4401, 0.1276, 0.8023], ["O", 0.6811, 0.7256, 0.8127], ["O", 0.4468, 0.581, 0.6656], ["N", 0.1496, 0.5335, 0.7365]]}, "structure_after_r2scan": {"lattice_angstrom": [[9.228, 5.328, 0.0], [-9.228, 5.328, 0.0], [0.0, 0.0, 47.334]], "sites_fractional": [["Si", 0.001, 0.501, 0.5813], ["Si", 0.1663, 0.8334, 0.5767], ["Si", 0.9988, 0.9996, 0.5756], ["Si", 0.166, 0.3312, 0.5811], ["Si", 0.333, 0.666, 0.58], ["Si", 0.3321, 0.1674, 0.5788], ["Si", 0.5, 0.4987, 0.579], ["Si", 0.6649, 0.8366, 0.5794], ["Si", 0.497, 0.9984, 0.5803], ["Si", 0.6644, 0.3337, 0.5806], ["Si", 0.8369, 0.6705, 0.5777], ["Si", 0.8314, 0.1673, 0.5808], ["C", 0.1657, 0.6656, 0.5661], ["C", 0.333, 1.0, 0.5655], ["C", 0.1654, 0.1659, 0.5648], ["C", 0.3323, 0.4991, 0.5662], ["C", 0.4978, 0.8333, 0.5659], ["C", 0.4997, 0.3327, 0.5655], ["C", 0.6682, 0.6688, 0.5663], ["C", 0.832, 0.0019, 0.5656], ["C", 0.6641, 0.1664, 0.5669], ["C", 0.8331, 0.5006, 0.567], ["C", 1.0, 0.8329, 0.5637], ["C", 0.9967, 0.3337, 0.5667], ["Si", 0.1666, 0.6659, 0.5261], ["Si", 0.334, 0.0004, 0.5258], ["Si", 0.167, 0.1678, 0.5255], ["Si", 0.3329, 0.4997, 0.5264], ["Si", 0.4995, 0.8335, 0.5262], ["Si", 0.5002, 0.333, 0.526], ["Si", 0.667, 0.6672, 0.526], ["Si", 0.8326, 0.0008, 0.5258], ["Si", 0.6662, 0.1665, 0.5266], ["Si", 0.8334, 0.4999, 0.5264], ["Si", 0.9998, 0.8329, 0.5247], ["Si", 0.0004, 0.3336, 0.5265], ["C", 0.1667, 0.5, 0.5126], ["C", 0.3333, 0.8333, 0.5126], ["C", 0.1667, 1.0, 0.5126], ["C", 0.3333, 0.3333, 0.5126], ["C", 0.5, 0.6667, 0.5126], ["C", 0.5, 0.1667, 0.5126], ["C", 0.6667, 0.5, 0.5126], ["C", 0.8333, 0.8333, 0.5126], ["C", 0.6667, 1.0, 0.5126], ["C", 0.8333, 0.3333, 0.5126], ["C", 0.0, 0.6667, 0.5126], ["C", 0.0, 0.1667, 0.5126], ["Si", 0.1667, 0.5, 0.4726], ["Si", 0.3333, 0.8333, 0.4726], ["Si", 0.1667, 1.0, 0.4726], ["Si", 0.3333, 0.3333, 0.4726], ["Si", 0.5, 0.6667, 0.4726], ["Si", 0.5, 0.1667, 0.4726], ["Si", 0.6667, 0.5, 0.4726], ["Si", 0.8333, 0.8333, 0.4726], ["Si", 0.6667, 1.0, 0.4726], ["Si", 0.8333, 0.3333, 0.4726], ["Si", 0.0, 0.6667, 0.4726], ["Si", 0.0, 0.1667, 0.4726], ["C", 0.1667, 0.6667, 0.4592], ["C", 0.3333, 0.0, 0.4592], ["C", 0.1667, 0.1667, 0.4592], ["C", 0.3333, 0.5, 0.4592], ["C", 0.5, 0.8333, 0.4592], ["C", 0.5, 0.3333, 0.4592], ["C", 0.6667, 0.6667, 0.4592], ["C", 0.8333, 0.0, 0.4592], ["C", 0.6667, 0.1667, 0.4592], ["C", 0.8333, 0.5, 0.4592], ["C", 0.0, 0.8333, 0.4592], ["C", 0.0, 0.3333, 0.4592], ["Si", 0.1667, 0.6667, 0.4194], ["Si", 0.3333, 0.0, 0.4194], ["Si", 0.1667, 0.1667, 0.4194], ["Si", 0.3333, 0.5, 0.4194], ["Si", 0.5, 0.8333, 0.4194], ["Si", 0.5, 0.3333, 0.4194], ["Si", 0.6667, 0.6667, 0.4194], ["Si", 0.8333, 0.0, 0.4194], ["Si", 0.6667, 0.1667, 0.4194], ["Si", 0.8333, 0.5, 0.4194], ["Si", 0.0, 0.8333, 0.4194], ["Si", 0.0, 0.3333, 0.4194], ["C", 1.0, 0.5, 0.4062], ["C", 0.1667, 0.8333, 0.4062], ["C", 0.0, 0.0, 0.4062], ["C", 0.1667, 0.3333, 0.4062], ["C", 0.3333, 0.6667, 0.4062], ["C", 0.3333, 0.1667, 0.4062], ["C", 0.5, 0.5, 0.4062], ["C", 0.6667, 0.8333, 0.4062], ["C", 0.5, 1.0, 0.4062], ["C", 0.6667, 0.3333, 0.4062], ["C", 0.8333, 0.6667, 0.4062], ["C", 0.8333, 0.1667, 0.4062], ["Si", 1.0, 0.5, 0.3662], ["Si", 0.1667, 0.8333, 0.3662], ["Si", 0.0, 0.0, 0.3662], ["Si", 0.1667, 0.3333, 0.3662], ["Si", 0.3333, 0.6667, 0.3662], ["Si", 0.3333, 0.1667, 0.3662], ["Si", 0.5, 0.5, 0.3662], ["Si", 0.6667, 0.8333, 0.3662], ["Si", 0.5, 1.0, 0.3662], ["Si", 0.6667, 0.3333, 0.3662], ["Si", 0.8333, 0.6667, 0.3662], ["Si", 0.8333, 0.1667, 0.3662], ["C", 0.1667, 0.6667, 0.3529], ["C", 0.3333, 0.0, 0.3529], ["C", 0.1667, 0.1667, 0.3529], ["C", 0.3333, 0.5, 0.3529], ["C", 0.5, 0.8333, 0.3529], ["C", 0.5, 0.3333, 0.3529], ["C", 0.6667, 0.6667, 0.3529], ["C", 0.8333, 0.0, 0.3529], ["C", 0.6667, 0.1667, 0.3529], ["C", 0.8333, 0.5, 0.3529], ["C", 0.0, 0.8333, 0.3529], ["C", 0.0, 0.3333, 0.3529], ["H", 0.1667, 0.6667, 0.3303], ["H", 0.3333, 0.0, 0.3303], ["H", 0.1667, 0.1667, 0.3303], ["H", 0.3333, 0.5, 0.3303], ["H", 0.5, 0.8333, 0.3303], ["H", 0.5, 0.3333, 0.3303], ["H", 0.6667, 0.6667, 0.3303], ["H", 0.8333, 0.0, 0.3303], ["H", 0.6667, 0.1667, 0.3303], ["H", 0.8333, 0.5, 0.3303], ["H", 0.0, 0.8333, 0.3303], ["H", 0.0, 0.3333, 0.3303], ["Si", 0.0016, 0.5012, 0.0002], ["Si", 0.1708, 0.8306, 0.9999], ["Si", 0.0007, 0.0056, 0.0002], ["Si", 0.1699, 0.3313, 0.0], ["Si", 0.3352, 0.6646, 0.9998], ["Si", 0.3303, 0.1576, 0.999], ["Si", 0.5006, 0.4979, 0.9987], ["Si", 0.6689, 0.8368, 0.9997], ["Si", 0.5006, 0.9995, 0.0001], ["Si", 0.665, 0.334, 0.999], ["Si", 0.8374, 0.6728, 0.9986], ["Si", 0.8332, 0.1705, 0.9983], ["C", 0.1683, 0.6645, 0.0138], ["C", 0.3337, 0.9962, 0.0139], ["C", 0.1679, 0.1654, 0.0139], ["C", 0.3351, 0.4987, 0.0133], ["C", 0.5002, 0.8321, 0.0133], ["C", 0.4969, 0.3296, 0.0125], ["C", 0.6672, 0.6666, 0.0123], ["C", 0.8327, 0.0029, 0.0133], ["C", 0.6665, 0.1678, 0.0129], ["C", 0.8325, 0.5014, 0.0126], ["C", 0.0032, 0.8362, 0.0126], ["C", 0.0008, 0.3325, 0.0128], ["Si", 0.1676, 0.6668, 0.0531], ["Si", 0.3337, 0.9998, 0.0532], ["Si", 0.1675, 0.1668, 0.0531], ["Si", 0.3342, 0.5002, 0.0529], ["Si", 0.5002, 0.8334, 0.0529], ["Si", 0.4995, 0.3328, 0.0525], ["Si", 0.667, 0.6668, 0.0525], ["Si", 0.8335, 0.0013, 0.0529], ["Si", 0.6672, 0.1674, 0.0527], ["Si", 0.8332, 0.5007, 0.0526], ["Si", 0.0011, 0.8343, 0.0526], ["Si", 0.0002, 0.3331, 0.0527], ["C", 0.1667, 0.5, 0.0664], ["C", 0.3333, 0.8333, 0.0664], ["C", 0.1667, 1.0, 0.0664], ["C", 0.3333, 0.3333, 0.0664], ["C", 0.5, 0.6667, 0.0664], ["C", 0.5, 0.1667, 0.0664], ["C", 0.6667, 0.5, 0.0664], ["C", 0.8333, 0.8333, 0.0664], ["C", 0.6667, 1.0, 0.0664], ["C", 0.8333, 0.3333, 0.0664], ["C", 0.0, 0.6667, 0.0664], ["C", 0.0, 0.1667, 0.0664], ["Si", 0.1667, 0.5, 0.1064], ["Si", 0.3333, 0.8333, 0.1064], ["Si", 0.1667, 1.0, 0.1064], ["Si", 0.3333, 0.3333, 0.1064], ["Si", 0.5, 0.6667, 0.1064], ["Si", 0.5, 0.1667, 0.1064], ["Si", 0.6667, 0.5, 0.1064], ["Si", 0.8333, 0.8333, 0.1064], ["Si", 0.6667, 1.0, 0.1064], ["Si", 0.8333, 0.3333, 0.1064], ["Si", 0.0, 0.6667, 0.1064], ["Si", 0.0, 0.1667, 0.1064], ["C", 0.1667, 0.6667, 0.1197], ["C", 0.3333, 0.0, 0.1197], ["C", 0.1667, 0.1667, 0.1197], ["C", 0.3333, 0.5, 0.1197], ["C", 0.5, 0.8333, 0.1197], ["C", 0.5, 0.3333, 0.1197], ["C", 0.6667, 0.6667, 0.1197], ["C", 0.8333, 0.0, 0.1197], ["C", 0.6667, 0.1667, 0.1197], ["C", 0.8333, 0.5, 0.1197], ["C", 0.0, 0.8333, 0.1197], ["C", 0.0, 0.3333, 0.1197], ["Si", 0.1667, 0.6667, 0.1596], ["Si", 0.3333, 0.0, 0.1596], ["Si", 0.1667, 0.1667, 0.1596], ["Si", 0.3333, 0.5, 0.1596], ["Si", 0.5, 0.8333, 0.1596], ["Si", 0.5, 0.3333, 0.1596], ["Si", 0.6667, 0.6667, 0.1596], ["Si", 0.8333, 0.0, 0.1596], ["Si", 0.6667, 0.1667, 0.1596], ["Si", 0.8333, 0.5, 0.1596], ["Si", 0.0, 0.8333, 0.1596], ["Si", 0.0, 0.3333, 0.1596], ["C", 1.0, 0.5, 0.1728], ["C", 0.1667, 0.8333, 0.1728], ["C", 0.0, 0.0, 0.1728], ["C", 0.1667, 0.3333, 0.1728], ["C", 0.3333, 0.6667, 0.1728], ["C", 0.3333, 0.1667, 0.1728], ["C", 0.5, 0.5, 0.1728], ["C", 0.6667, 0.8333, 0.1728], ["C", 0.5, 1.0, 0.1728], ["C", 0.6667, 0.3333, 0.1728], ["C", 0.8333, 0.6667, 0.1728], ["C", 0.8333, 0.1667, 0.1728], ["Si", 1.0, 0.5, 0.2128], ["Si", 0.1667, 0.8333, 0.2128], ["Si", 0.0, 0.0, 0.2128], ["Si", 0.1667, 0.3333, 0.2128], ["Si", 0.3333, 0.6667, 0.2128], ["Si", 0.3333, 0.1667, 0.2128], ["Si", 0.5, 0.5, 0.2128], ["Si", 0.6667, 0.8333, 0.2128], ["Si", 0.5, 1.0, 0.2128], ["Si", 0.6667, 0.3333, 0.2128], ["Si", 0.8333, 0.6667, 0.2128], ["Si", 0.8333, 0.1667, 0.2128], ["C", 0.1667, 0.6667, 0.2261], ["C", 0.3333, 0.0, 0.2261], ["C", 0.1667, 0.1667, 0.2261], ["C", 0.3333, 0.5, 0.2261], ["C", 0.5, 0.8333, 0.2261], ["C", 0.5, 0.3333, 0.2261], ["C", 0.6667, 0.6667, 0.2261], ["C", 0.8333, 0.0, 0.2261], ["C", 0.6667, 0.1667, 0.2261], ["C", 0.8333, 0.5, 0.2261], ["C", 0.0, 0.8333, 0.2261], ["C", 0.0, 0.3333, 0.2261], ["H", 0.1667, 0.6667, 0.2487], ["H", 0.3333, 0.0, 0.2487], ["H", 0.1667, 0.1667, 0.2487], ["H", 0.3333, 0.5, 0.2487], ["H", 0.5, 0.8333, 0.2487], ["H", 0.5, 0.3333, 0.2487], ["H", 0.6667, 0.6667, 0.2487], ["H", 0.8333, 0.0, 0.2487], ["H", 0.6667, 0.1667, 0.2487], ["H", 0.8333, 0.5, 0.2487], ["H", 0.0, 0.8333, 0.2487], ["H", 0.0, 0.3333, 0.2487], ["O", 0.9597, 0.4384, 0.9073], ["O", 0.0011, 0.5047, 0.6158], ["Ca", 0.0164, 0.7429, 0.6955], ["O", 0.6829, 0.8413, 0.7659], ["N", 0.0569, 0.9016, 0.6597], ["Si", 0.4486, 0.5699, 0.7004], ["Ca", 0.1632, 0.1198, 0.8037], ["O", 0.0892, 0.8859, 0.7853], ["O", 0.9, 0.8651, 0.7155], ["O", 0.8414, 0.1471, 0.7445], ["Ca", 0.8331, 0.0099, 0.9374], ["N", 0.2166, 0.6927, 0.6869], ["O", 0.5774, 0.9508, 0.9074], ["O", 0.5906, 0.2944, 0.886], ["Ca", 0.6598, 0.1661, 0.6429], ["Si", 0.0538, 0.7429, 0.8036], ["Ca", 0.6615, 0.6731, 0.6383], ["Ca", 0.9582, 0.1083, 0.6427], ["O", 0.8247, 0.1746, 0.9636], ["O", 0.3255, 0.1654, 0.6126], ["N", 0.1504, 0.3144, 0.6165], ["O", 0.6721, 0.8449, 0.9654], ["N", 0.0249, 0.3099, 0.8604], ["O", 0.4724, 0.1784, 0.7499], ["O", 0.6093, 0.7071, 0.7117], ["O", 0.912, 0.0949, 0.7986], ["Ca", 0.9153, 0.9171, 0.76], ["O", 0.8475, 0.77, 0.8531], ["Si", 0.7715, 0.5174, 0.7781], ["O", 0.7699, 0.3282, 0.6798], ["Si", 0.2765, 0.6369, 0.7168], ["O", 0.8881, 0.51, 0.7569], ["Si", 0.0153, 0.8521, 0.6267], ["O", 0.651, 0.3589, 0.7898], ["Ca", 0.8316, 0.497, 0.6438], ["O", 0.9938, 0.9759, 0.6102], ["Si", 0.7653, 0.782, 0.6933], ["O", 0.6622, 0.3353, 0.9644], ["O", 0.7756, 0.6485, 0.6783], ["Si", 0.3307, 0.8679, 0.7006], ["O", 0.328, 0.625, 0.91], ["Ca", 0.1543, 0.0949, 0.6945], ["O", 0.4616, 0.764, 0.8627], ["Si", 0.1802, 0.3063, 0.8687], ["Ca", 0.5296, 0.6743, 0.939], ["Ca", 0.3328, 0.2993, 0.9396], ["O", 0.0461, 0.7759, 0.8879], ["Si", 0.1744, 0.7865, 0.8672], ["O", 0.9925, 0.3599, 0.7832], ["O", 0.865, 0.6968, 0.6145], ["Si", 0.9546, 0.197, 0.7705], ["O", 0.8653, 0.8533, 0.908], ["O", 0.4359, 0.4236, 0.7135], ["Si", 0.5056, 0.9279, 0.8763], ["Si", 0.8808, 0.7521, 0.8861], ["O", 0.7763, 0.5777, 0.894], ["O", 0.1293, 0.7977, 0.8346], ["O", 0.3387, 0.6599, 0.9651], ["Ca", 0.4881, 0.8176, 0.6445], ["O", 0.661, 0.8407, 0.6135], ["O", 0.852, 0.4303, 0.8577], ["O", 0.4866, 0.9929, 0.6152], ["O", 0.0948, 0.1831, 0.7598], ["Ca", 0.5447, 0.2851, 0.7036], ["Si", 0.0432, 0.5116, 0.7651], ["Ca", 0.3496, 0.3382, 0.6423], ["Ca", 0.6385, 0.1605, 0.9375], ["O", 0.8232, 0.1621, 0.6151], ["O", 0.4978, 0.4934, 0.9641], ["N", 0.3882, 0.8135, 0.7303], ["O", 0.5099, 0.4977, 0.6128], ["O", 0.4345, 0.5867, 0.7792], ["O", 0.6491, 0.4927, 0.8456], ["Si", 0.4792, 0.2368, 0.7815], ["Ca", 0.418, 0.4712, 0.8214], ["O", 0.8503, 0.6881, 0.9641], ["O", 0.1772, 0.8208, 0.9656], ["O", 0.1577, 0.6151, 0.8681], ["O", 0.3129, 0.4847, 0.8619], ["O", 0.9951, 0.0159, 0.966], ["Si", 0.3237, 0.6258, 0.8768], ["Ca", 0.6375, 0.9319, 0.7261], ["O", 0.6919, 0.5984, 0.7637], ["O", 0.1782, 0.3264, 0.966], ["O", 0.3792, 0.3112, 0.7868], ["N", 0.8696, 0.6277, 0.8064], ["Ca", 0.8185, 0.1755, 0.832], ["O", 0.7415, 0.8903, 0.6728], ["Ca", 0.3138, 0.9357, 0.7603], ["O", 0.4987, 0.9962, 0.9659], ["Ca", 0.431, 0.1336, 0.8522], ["O", 0.3706, 0.1933, 0.6736], ["O", 0.1214, 0.6546, 0.7869], ["O", 0.3291, 0.6669, 0.6143], ["Ca", 0.3145, 0.0097, 0.6438], ["O", 0.1958, 0.2747, 0.9009], ["Ca", 0.0457, 0.8818, 0.9426], ["Si", 0.6056, 0.6813, 0.7775], ["Si", 0.759, 0.6483, 0.8295], ["O", 0.0741, 0.251, 0.6805], ["O", 0.2385, 0.2326, 0.8452], ["Ca", 0.1356, 0.4597, 0.9391], ["O", 0.2309, 0.9336, 0.714], ["O", 0.4643, 0.9731, 0.6795], ["O", 0.669, 0.3383, 0.6152], ["O", 0.1481, 0.8382, 0.6117], ["Ca", 0.3461, 0.8338, 0.9377], ["Ca", 0.1724, 0.5055, 0.644], ["Ca", 0.943, 0.312, 0.7056], ["O", 0.3162, 0.1327, 0.9651], ["Ca", 0.8374, 0.5089, 0.9408], ["O", 0.0028, 0.5051, 0.9662], ["Ca", 0.2964, 0.4002, 0.7502], ["Si", 0.7132, 0.4376, 0.8723], ["N", 0.3344, 0.912, 0.8789], ["Si", 0.9896, 0.4308, 0.8749], ["O", 0.6012, 0.0537, 0.8537], ["O", 0.4089, 0.1014, 0.8036], ["O", 0.6476, 0.6814, 0.8125], ["O", 0.4429, 0.5794, 0.6662], ["N", 0.1363, 0.5103, 0.7374]]}, "definitions": "The barrier for holes is the channel's valence edge less the insulator's, and that for electrons is the insulator's conduction edge less the channel's. By our own rule, the glass's valence edge passes over one filled level for every 20 anions, which in oxides usually puts it 0.2 to 0.7 eV under the highest, and with nitrogen can put it further. Its conduction edge passes over up to as many empty levels that are spread over fewer than ten atoms.", "run_times": ["r²SCAN and HSE06 on the channel's crystal (8 atoms): 8 s on 16 vCPUs (Intel Xeon).", "melt, quench and vibrations of the glass with PET-MAD, 6 runs (117 atoms): 2,469 to 2,604 s each on 4 vCPUs (AMD EPYC).", "r²SCAN relaxation of the glass in the DFT code, 6 runs (117 atoms): 435 to 761 s each on 16 vCPUs (Intel Xeon).", "levels of the glass in the DFT code, once with HSE06 and twice with dielectric-dependent PBE0, 6 runs (117 atoms): 276 to 743 s each on 16 vCPUs (AMD EPYC, Intel Xeon).", "melt and quench of the insulator on the channel with PET-MAD, 10 runs (289 atoms): 979 to 1,492 s each on 16 vCPUs (AMD EPYC, Intel Xeon).", "r²SCAN relaxation of the stack in the DFT code, 10 runs (385 atoms): 269 to 804 s each on 16 vCPUs (AMD EPYC, Intel Xeon)."]}